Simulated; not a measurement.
{"material": "amorphous SiO₂/largely crystalline HfO₂ with an oxide layer of 75% Nd and 25% Sr", "family": "dipole layers between amorphous silica and largely crystalline hafnia", "design": {"dopant": "Nd", "codopant": "Sr", "share": 25}, "added_cations_1e14_per_cm2": {"Nd": 5.44, "Sr": 1.81}, "method": "Learned potentials made this structure. NEP89 quenched the two films, and PET-MAD relaxed them, and then, with every mass set to 25 u, melted the middle of the stack at 5000 K, held it at 3200 K for 4.5 ps, cooled it to 1400 K in 9 ps and then to 100 K, and relaxed it. r²SCAN in our DFT code at 500 eV (PAW, Γ point, dipole correction) then relaxed it for up to 12 steps, towards 0.12 eV/Å. Atoms tagged 0 stayed where the potentials put them, and those tagged 2 moved as one body. The undoped stacks' and crystalline oxides' values were calculated beforehand in our DFT code, with the same PAW files. A threshold shift is the vacuum step of a blank, which is the same stack with a layer of HfO₂, less this stack's. The learned potential is poor for open 4f shells, so it melted La in place of Nd, and only the DFT relaxation tells the two apart. There Nd is trivalent, with its 4f electrons held in the core, so their levels are left out of the gap.", "check_against_measurements": "This method missed its check: for six elements, differences between mean shifts were 0.32 V off, where 0.25 was allowed and predicting no change gives 0.44. That supports a large change's direction, and not its size. The other quantities are unchecked. No measured shift was compared for Nd. Measured with Sr alone, in other stacks: the most negative of five caps of unknown dose (Kirsch et al., Applied Physics Letters, 2008), whose shifts were 0.25 to 0.6 V in size (Sivasubramani et al., VLSI Symposium 2007).", "limits": "There is no silicon channel, gate metal or fixed charge, and the layer was put at the interface by hand. The potentials have no explicit long-range electrostatics. PET-MAD's energies favour large dipoles more than r²SCAN's do, so it probably exaggerates differences between layers. The slab's free faces can set its gap. The melt's height is fixed by an assumed volume for each oxide, which the added thickness mostly repeats.", "note": "This is one small glass. Its step scatters from glass to glass by 0.6 to 1.2 V, depending on the layer, so only the mean of many is a prediction. A state's shares are as our DFT code divides it among the atoms, and another division would give other shares.", "caution": "Some of these results are doubtful; see the notes after them.", "zero_of_the_shifts": "The blank only adds HfO₂ to HfO₂, which should shift nothing, yet its vacuum step lies 0.26 ± 0.05 V from that of the stack with no layer, for an unknown cause. So the zero of these shifts is unsure by about that much, and those from the blank were mostly more negative than the measured ones.", "threshold_shift_of_all_cells_V": {"mean": -0.916, "standard_error": 0.079, "cells": 127, "mean_from_the_stack_with_no_layer": -0.652}, "r2SCAN": {"vacuum_step_hafnia_less_silica_eV": -1.444, "slab_gap_eV": 3.159, "highest_filled_state_shares": {"O": 0.93, "Si": 0.07, "Hf": 0.0, "Nd": 0.0, "Sr": 0.0}, "lowest_empty_state_shares": {"O": 0.4, "Si": 0.0, "Hf": 0.56, "Nd": 0.03, "Sr": 0.0}, "threshold_shift_V": 0.342, "largest_force_left_eV_per_angstrom": 0.058, "dopants": {"Nd": {"effective_coordination_number": 5.12, "oxygen_bond_angstrom": 2.367, "share_of_its_oxygens_on_Si": 0.52, "share_of_its_oxygens_on_Hf": 0.48}, "Sr": {"effective_coordination_number": 4.4, "oxygen_bond_angstrom": 2.407, "share_of_its_oxygens_on_Si": 0.75, "share_of_its_oxygens_on_Hf": 0.38}}, "Si_O_Si_bridges": 41, "oxygens_on_one_Si": 14, "O_O_bonds": 0}, "structure_from_the_learned_potentials": {"cell_angstrom": [10.5, 10.5, 29.0], "elements": "O Si O Si O O Si Si O Si O Si O O O O Si O O O O Si Si O O O Si O O O O O Si O O O O Si O O O O Si O O Si Si Si O O O Si O O Si O O O O O O Si Si O O O O O Si Si Si Si O O O O O Hf O Hf O Hf O O O O Hf O O O Hf O O O Hf Hf O O O O O Hf O O O Hf O O O O O Hf Hf Hf Hf Hf Hf O O Hf O O O O Hf Hf O Hf O O Hf O Hf O O O O Hf Hf Hf O O O O O O Nd O O O Sr Nd Nd O O O Nd Nd Sr O Nd O O", "tags": "1100011110000011101010000110011010101000100101000000110010011111111111001212111211112212122112111112212212221221121221222122121222221111221212111111111111111111111", "positions_angstrom": [[5.649, 1.252, 11.383], [9.963, 1.458, 10.976], [5.775, 4.204, 5.327], [0.482, 7.724, 5.97], [7.397, 4.171, 7.337], [2.564, 3.593, 9.745], [6.903, 1.237, 10.511], [6.069, 6.284, 12.491], [2.416, 1.816, 11.805], [7.151, 4.893, 5.89], [1.87, 5.605, 8.206], [2.647, 4.184, 8.216], [4.549, 8.046, 6.228], [10.038, 4.964, 7.202], [7.06, 2.636, 9.458], [5.549, 6.277, 10.917], [5.734, 7.263, 9.634], [0.224, 9.252, 5.426], [7.324, 7.764, 9.631], [6.677, 8.81, 7.341], [7.134, 10.422, 9.559], [1.114, 0.074, 5.879], [10.056, 5.0, 5.571], [2.691, 8.866, 8.132], [0.391, 0.531, 7.247], [4.354, 3.444, 14.384], [5.875, 3.597, 14.021], [0.072, 7.45, 7.546], [1.223, 1.496, 5.097], [10.092, 5.738, 9.683], [2.289, 9.88, 13.117], [8.544, 4.627, 5.066], [3.169, 8.757, 9.693], [0.797, 4.043, 5.09], [5.03, 0.328, 14.478], [3.434, 2.932, 5.382], [2.649, 7.491, 10.442], [5.918, 7.465, 6.859], [4.088, 4.281, 7.481], [10.306, 6.548, 5.088], [7.638, 6.709, 12.222], [8.363, 1.619, 7.432], [0.286, 5.98, 8.226], [8.394, 1.658, 11.346], [2.669, 10.062, 5.932], [7.444, 2.818, 16.334], [9.507, 0.617, 8.054], [7.537, 9.067, 8.687], [5.611, 6.534, 8.152], [2.092, 7.518, 5.918], [8.942, 9.605, 8.159], [4.738, 3.371, 6.284], [10.308, 1.498, 14.553], [10.033, 1.23, 9.417], [7.131, 2.637, 7.822], [1.788, 3.089, 7.344], [9.004, 3.209, 16.394], [5.706, 2.26, 7.055], [6.842, 6.506, 5.922], [7.111, 2.876, 17.971], [4.828, 8.596, 9.678], [2.032, 0.225, 11.796], [8.924, 6.635, 13.272], [6.609, 4.025, 15.536], [1.993, 4.411, 12.233], [2.652, 10.125, 10.43], [7.609, 10.199, 13.87], [0.175, 2.95, 11.165], [6.573, 0.808, 14.317], [1.916, 3.228, 11.194], [1.808, 2.898, 5.706], [3.081, 8.616, 6.566], [9.047, 8.016, 20.059], [2.072, 9.042, 23.93], [9.094, 0.225, 20.2], [5.572, 9.04, 23.926], [5.633, 5.466, 20.302], [0.166, 6.779, 19.759], [5.734, 7.97, 19.806], [3.823, 2.643, 23.492], [2.176, 2.817, 19.815], [3.79, 1.539, 19.744], [9.505, 10.138, 16.494], [3.448, 8.443, 18.869], [3.825, 4.112, 22.101], [7.324, 4.111, 22.11], [5.583, 4.178, 18.707], [2.081, 6.599, 23.874], [2.076, 5.936, 20.103], [0.322, 4.115, 22.113], [7.322, 2.638, 23.496], [0.189, 2.86, 18.2], [5.498, 0.204, 20.242], [9.072, 6.598, 23.881], [3.972, 6.813, 19.801], [0.468, 1.623, 19.858], [3.93, 0.296, 18.047], [7.263, 0.055, 18.375], [10.482, 5.523, 18.173], [2.076, 3.791, 23.922], [7.326, 1.386, 21.91], [5.501, 9.43, 18.394], [3.83, 6.641, 21.916], [0.314, 1.389, 21.915], [7.287, 5.39, 18.203], [5.575, 5.23, 22.398], [0.32, 9.361, 22.116], [7.325, 6.639, 21.919], [6.904, 1.378, 15.883], [3.821, 9.36, 22.109], [9.07, 3.79, 23.93], [9.062, 4.101, 18.494], [0.24, 1.502, 16.496], [3.824, 7.892, 23.502], [2.075, 9.416, 17.706], [0.322, 7.894, 23.509], [9.072, 5.231, 22.406], [2.123, 0.308, 20.291], [5.573, 1.347, 23.862], [7.322, 7.891, 23.506], [3.821, 1.386, 21.91], [7.661, 8.024, 17.969], [7.324, 9.358, 22.111], [5.574, 6.596, 23.875], [9.144, 9.499, 18.437], [0.321, 2.643, 23.5], [4.118, 2.969, 17.972], [5.573, 10.474, 22.393], [0.324, 6.641, 21.924], [9.07, 9.042, 23.934], [2.071, 10.478, 22.399], [5.57, 3.789, 23.922], [7.431, 6.863, 19.743], [0.509, 8.301, 18.49], [6.27, 4.686, 12.856], [9.029, 5.434, 20.233], [2.07, 1.351, 23.866], [9.07, 10.478, 22.399], [7.283, 1.467, 19.82], [2.075, 5.231, 22.4], [1.905, 0.376, 16.195], [9.068, 1.348, 23.873], [8.92, 2.743, 19.945], [4.233, 5.648, 18.162], [1.673, 3.056, 16.063], [9.511, 5.162, 12.776], [8.483, 4.492, 10.843], [0.314, 0.317, 11.743], [0.442, 0.345, 18.324], [5.594, 2.726, 20.08], [0.511, 3.682, 14.043], [2.088, 4.373, 17.956], [6.721, 6.828, 16.173], [2.384, 8.265, 16.176], [5.337, 8.612, 16.569], [6.726, 2.29, 13.6], [3.726, 1.798, 15.892], [3.84, 8.811, 14.562], [1.067, 6.5, 11.561], [10.018, 7.745, 12.923], [9.828, 9.804, 14.179], [5.353, 7.058, 13.677], [8.469, 6.743, 14.798]]}, "structure_after_r2SCAN": {"cell_angstrom": [10.5, 10.5, 29.0], "elements": "O Si O Si O O Si Si O Si O Si O O O O Si O O O O Si Si O O O Si O O O O O Si O O O O Si O O O O Si O O Si Si Si O O O Si O O Si O O O O O O Si Si O O O O O Si Si Si Si O O O O O Hf O Hf O Hf O O O O Hf O O O Hf O O O Hf Hf O O O O O Hf O O O Hf O O O O O Hf Hf Hf Hf Hf Hf O O Hf O O O O Hf Hf O Hf O O Hf O Hf O O O O Hf Hf Hf O O O O O O Nd O O O Sr Nd Nd O O O Nd Nd Sr O Nd O O", "tags": "1100011110000011101010000110011010101000100101000000110010011111111111001212111211112212122112111112212212221221121221222122121222221111221212111111111111111111111", "positions_angstrom": [[5.789, 1.189, 11.507], [10.042, 1.477, 10.949], [5.775, 4.204, 5.327], [0.482, 7.724, 5.97], [7.397, 4.171, 7.337], [2.604, 3.611, 9.746], [6.965, 1.239, 10.528], [6.248, 6.379, 12.433], [2.506, 1.803, 11.762], [7.151, 4.893, 5.89], [1.87, 5.605, 8.206], [2.647, 4.184, 8.216], [4.549, 8.046, 6.228], [10.038, 4.964, 7.202], [7.053, 2.624, 9.46], [5.592, 6.35, 10.929], [5.759, 7.288, 9.615], [0.224, 9.252, 5.426], [7.352, 7.757, 9.605], [6.677, 8.81, 7.341], [7.163, 10.431, 9.562], [1.114, 0.074, 5.879], [10.056, 5.0, 5.571], [2.691, 8.866, 8.132], [0.391, 0.531, 7.247], [4.659, 3.56, 14.332], [6.168, 3.709, 13.948], [0.072, 7.45, 7.546], [1.223, 1.496, 5.097], [10.117, 5.727, 9.69], [2.4, 9.839, 13.052], [8.544, 4.627, 5.066], [3.239, 8.764, 9.662], [0.797, 4.043, 5.09], [5.307, 0.425, 14.352], [3.434, 2.932, 5.382], [2.81, 7.462, 10.407], [5.918, 7.465, 6.859], [4.088, 4.281, 7.481], [10.306, 6.548, 5.088], [7.787, 6.852, 12.129], [8.363, 1.619, 7.432], [0.286, 5.98, 8.226], [8.479, 1.717, 11.297], [2.669, 10.062, 5.932], [7.819, 2.868, 16.155], [9.507, 0.617, 8.054], [7.537, 9.067, 8.687], [5.611, 6.534, 8.152], [2.092, 7.518, 5.918], [8.942, 9.605, 8.159], [4.738, 3.371, 6.284], [10.691, 1.526, 14.405], [10.079, 1.246, 9.393], [7.131, 2.637, 7.822], [1.788, 3.089, 7.344], [9.379, 3.28, 16.169], [5.706, 2.26, 7.055], [6.842, 6.506, 5.922], [7.53, 2.882, 17.796], [4.896, 8.655, 9.624], [2.111, 0.219, 11.759], [9.071, 6.74, 13.172], [6.948, 4.113, 15.439], [2.088, 4.398, 12.257], [2.698, 10.124, 10.381], [7.893, 10.332, 13.634], [0.253, 2.965, 11.147], [6.839, 0.912, 14.107], [1.992, 3.229, 11.205], [1.808, 2.898, 5.706], [3.081, 8.616, 6.566], [9.472, 8.038, 19.846], [2.504, 9.084, 23.728], [9.53, 0.257, 19.995], [6.005, 9.082, 23.724], [6.05, 5.494, 20.098], [0.603, 6.791, 19.545], [6.159, 7.983, 19.565], [4.255, 2.685, 23.29], [2.572, 2.834, 19.643], [4.212, 1.562, 19.557], [9.928, 10.13, 16.301], [3.875, 8.477, 18.691], [4.258, 4.154, 21.899], [7.757, 4.153, 21.908], [5.995, 4.191, 18.524], [2.513, 6.641, 23.672], [2.507, 5.943, 19.893], [0.754, 4.157, 21.911], [7.754, 2.68, 23.294], [0.569, 2.842, 18.013], [5.918, 0.235, 20.042], [9.504, 6.64, 23.679], [4.396, 6.833, 19.588], [0.861, 1.612, 19.657], [4.354, 0.341, 17.854], [7.691, 0.071, 18.187], [10.945, 5.513, 17.98], [2.508, 3.833, 23.72], [7.759, 1.428, 21.708], [5.902, 9.473, 18.184], [4.263, 6.682, 21.713], [0.747, 1.431, 21.713], [7.688, 5.402, 17.999], [6.007, 5.272, 22.196], [0.752, 9.403, 21.914], [7.758, 6.681, 21.717], [7.229, 1.45, 15.688], [4.253, 9.402, 21.907], [9.503, 3.832, 23.728], [9.488, 4.124, 18.305], [0.704, 1.474, 16.306], [4.256, 7.934, 23.3], [2.493, 9.41, 17.518], [0.754, 7.936, 23.307], [9.505, 5.273, 22.203], [2.549, 0.332, 20.091], [6.006, 1.389, 23.66], [7.755, 7.933, 23.304], [4.254, 1.428, 21.708], [8.079, 8.016, 17.745], [7.757, 9.4, 21.909], [6.006, 6.638, 23.673], [9.549, 9.492, 18.229], [0.753, 2.685, 23.298], [4.512, 2.98, 17.821], [6.006, 10.516, 22.19], [0.757, 6.683, 21.722], [9.503, 9.084, 23.732], [2.503, 10.52, 22.196], [6.002, 3.83, 23.72], [7.859, 6.887, 19.527], [0.936, 8.299, 18.289], [6.539, 4.789, 12.77], [9.462, 5.464, 20.019], [2.503, 1.393, 23.664], [9.503, 10.52, 22.197], [7.706, 1.493, 19.621], [2.508, 5.273, 22.198], [2.368, 0.382, 16.01], [9.501, 1.39, 23.671], [9.316, 2.786, 19.767], [4.635, 5.658, 17.951], [2.075, 3.076, 15.939], [9.632, 5.242, 12.733], [8.621, 4.436, 10.887], [0.392, 0.318, 11.702], [0.866, 0.323, 18.134], [6.017, 2.758, 19.904], [0.635, 3.824, 14.113], [2.5, 4.324, 17.87], [6.935, 6.817, 16.089], [2.769, 8.252, 16.011], [5.682, 8.682, 16.37], [7.022, 2.429, 13.465], [4.098, 1.875, 15.786], [4.138, 8.919, 14.397], [1.21, 6.494, 11.524], [10.195, 7.823, 12.828], [10.04, 9.864, 14.022], [5.532, 7.116, 13.651], [8.62, 6.858, 14.694]]}, "notes_on_the_results": {"known_limit": "Where our DFT code holds a lanthanide's 4f shell in the core, it uses pslibrary's PAW files with an added f projector. That projector was set by agreement with VASP, so a repeat in VASP isn't wholly independent. "}, "run_times": ["melt and quench of 2 cells with the learned potential PET-MAD, 64 runs (163 atoms): 2,033 to 6,012 s each on 4 vCPUs (AMD EPYC, Intel Xeon).", "r²SCAN relaxation in our DFT code, 127 runs (163 atoms): 137 to 803 s each on 16 vCPUs (AMD EPYC, Intel Xeon).", "HSE06 single point in our DFT code, 4 runs (163 atoms): 498 to 912 s each on 16 vCPUs (AMD EPYC, Intel Xeon)."]}